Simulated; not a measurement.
{"title": "A matched pair for the selective deposition of Mo: MoO₂Cl₂, with no inhibitor, on Mo(110) and on hydroxylated SiC", "precursor": "MoO₂Cl₂ [dichlorodioxomolybdenum]", "co-reactant": "H₂ [hydrogen]", "series": ["Selective deposition: each precursor, with no inhibitor, on two surfaces. The first is bare Mo(110), and the second is 4H-SiC(0001), with one OH on each top Si atom", "Selective deposition: MoO₂Cl₂ [dichlorodioxomolybdenum], with no inhibitor, on two surfaces. The first is bare Mo(110), and the second is each member in turn"], "method": "Plane-wave PAW DFT, on periodic slabs. Learned potentials quenched any glass and proposed the poses and paths, and r²SCAN+rVV10 refined the lowest, so it gives the structures, bond lengths and charges. The other functionals' energies are single points on those structures, with hybrids only where the slab has a gap. A lower pose or path may exist, and only a few sorts of first reaction were searched.", "known_errors": "Such calculations failed our test of whether they predict a measured selectivity. A kinetic rule, which we fixed beforehand, turned their energies into a call of growth on one surface, on the other, or with no selectivity. It was right for 22 of 50 published cases (44%), where always saying “no selectivity” is right for 25. Of the 25 selective cases it got 6 and had 3 backwards, and it called 9 of the other 25 selective. Where all the functionals agreed it was right for 19 of 38. On 24 further cases it got 11, as does that same guess. This tests the slabs, the energies and that rule together, and says nothing of any one energy's accuracy. The simpler comparisons of rates that are given here weren't tested themselves, and neither they nor the methods' agreement should be read as a forecast of whether or where a film grows. Each surface is one small, ideal patch, which is taken to stay as it is. A rate is that of the most reactive site that was found, however scarce, so a face with few such sites can seem as reactive as one with many. Steps, grain boundaries, dirt, later reactions, the precursor's decomposition in the gas and the growth of nuclei are left out, so a ratio of first steps' rates isn't a film's selectivity. This method's transition states missed our check against measurements: r²SCAN+rVV10 put 18 of 19, mostly of small molecules on silicon and metals, lower against the gas than experiments do, and was off by 0.38 eV on average (76% of their mean size, or 3.7 decades in a rate at 250 °C), and rev-vdW-DF2 by 0.30 eV (59%). A second check judged r²SCAN+rVV10's mean errors by pass marks that we fixed beforehand. Its measurements are mostly of small molecules, and its desorptions mostly of weakly bound ones, near 200 K. The 55 free-energy barriers to desorption from metals were 22% off, mostly too high, which passes, but is no better than guessing one value for all (rev-vdW-DF2 was 30% off, mostly too low, and misses). Without Au and Ag r²SCAN+rVV10's error is 32%, which would miss. The 31 on bare oxides and graphite were 18% off, which passes (rev-vdW-DF2 was 29% off, and misses). The 20 prefactors of desorption were 1.5 decades off, mostly too high, which only just passes, but is no better than guessing one value for all. The 16 free-energy barriers to a first reaction on metals were 26% off, mostly too low, which misses (rev-vdW-DF2 was 26% off, mostly too low, and misses). The 14 free-energy barriers to a layer's decomposition on metals were 51% off, mostly too high, which misses, and is no better than guessing one value for all (rev-vdW-DF2 was 50% off, and misses). The worst was four times too high, in a perfect layer that left its fragments no free site, and 3 more layers gave no value. The 10 chances that a precursor reacts at a collision were 4.2 decades off, too high in 8, which misses, and is no better than guessing one value for all (rev-vdW-DF2 was 4.0 decades off, too high in 8, and misses). About half of those references are our estimates from the dose that saturates a face, whereas the calculation is for its best site. The 12 chances that H₂ or CH₄ reacts at a collision with a metal were 1.6 decades off, too high in 12, which passes (rev-vdW-DF2 was 1.0 decades off, too high in 10, and passes). The 43 full layers' densities were 27% off, which misses. On metals the outcome was right for 42 of 43 molecules that react on heating, and 18 of 27 that leave whole, which misses. Another 5 of its slowest cases hadn't ended. No rate was checked for a precursor of Mo, Ru or Hf, on a native oxide, or for any precursor on a layer.", "definitions": "Energies are electronic ones, in eV, with no zero-point term. A binding energy, a top and a reaction energy count from the surface and the molecule apart, and are negative where they lie lower. A reaction's top is its highest saddle, or what stands in for one, and its products may lie higher still. Its barrier is that top above the whole molecule's bound state, as it's given. No barrier was searched between that state and the gas or a path's start, so the desorption barrier is taken as the binding's size. A reaction's values are those of the site where its path was followed, and its product may lie lower at another. A table of the fastest reaction's rates takes each method's own fastest at each temperature. A star marks what is bound to the surface, and ·H a molecule or ligand that has taken up a hydrogen.", "rates": {"about": "Rates are by transition-state theory, from each named method's energies on r²SCAN+rVV10's structures, with a value for each temperature. The spread is the range of the methods' logarithms. rev-vdW-DF2 and optB88-vdW are close kin, so their agreement shows little. Gases are ideal, with their translation, rigid rotation, symmetry number and spin. Calculated vibrations are r²SCAN+rVV10's harmonic ones, of the whole molecule and of the surface's light atoms that it engages. A small imaginary one counts as real, and any under 50 cm⁻¹ is raised to that. Estimated vibrations come from a rule of ours, which turns a gas's rigid motions into soft vibrations and is fitted to calculated ones, so their prefactors are only typical ones. On 919 calculated states, most of them outside that fit, it misses the free energy's thermal part by 12% on average (about 13-fold in a rate at 280 °C), and by far more with bulky ligands, so it's shifted to match a like calculated state where there is one. Every site is taken to cover 0.2 nm², to match the calculated one, to ignore its neighbours and to trap each molecule that strikes it while it's empty. Desorption follows from that by detailed balance. “At once” marks a constant over kT/h, about 10¹³ s⁻¹, where this theory fails and no spread is given. A reaction's rate is how fast an unreacted site is converted for good, if that were its only reaction. A product can fall back until its by-product leaves, or until a further step uses it up, which is assumed to take a second. Only the time that a site spends unreacted is counted, so a rate can exceed that step's. A reaction with no barrier, whose product lies below the bound molecule, is taken straight from the gas, with no wait as that molecule, so its rate is an upper limit. An H atom that splits off an arriving molecule on a metal is assumed not to return. The rate includes the wait for a molecule, so it can't exceed the collisions, and methods that all reach that limit may still differ on the barrier. Tunnelling, other conformers and a weakly bound molecule's free gliding are left out, so the spread isn't the whole error. These are single steps on an ideal face, and not rates of growth.", "celsius": [250, 400, 550], "pressures_Pa": {"precursor": 10, "co-reactant": 100}}, "surfaces": {"Mo(110)": {"is": "bare Mo(110)", "work_function_eV": {"r²SCAN+rVV10": 4.74}}, "hydroxylated SiC": {"is": "4H-SiC(0001), with one OH on each top Si atom", "note": "The full, ordered layer is an idealised ending. It ends on a hexagonally stacked bilayer, which is one of this polytype's two sorts of terrace.", "slab's_band_edges_from_the_vacuum_eV": {"r²SCAN+rVV10": {"highest_filled": -5.78, "lowest_empty": -3.0}, "HSE06-D3(BJ)": {"highest_filled": -6.28, "lowest_empty": -2.91}}}}, "precursor_on_the_clean_surfaces": {"Mo(110)": {"cell": "1.12 nm², 64 atoms before the gas, 3×3 k-points and 540 eV", "doubts": ["Some of these results are doubtful; see the notes after them."], "whole_molecule": {"held_by": "4 bonds between its Mo and the face's Mo, 4 bonds between its O and the face's Mo and 5 bonds between its Cl and the face's Mo", "shortest_distances_Å": {"its Mo to the face's Mo": 2.39, "its O to the face's Mo": 1.91, "its Cl to the face's Mo": 2.51}, "its_most_stretched_bond": "Mo–Cl, by 27%", "bader_charge_of_the_bound_molecule_e": -2.42, "binding_energy_eV": {"r²SCAN+rVV10": -5.06, "rev-vdW-DF2": -4.54, "optB88-vdW": -4.52, "spread": "0.54 eV (11%)"}, "vibrations": "calculated", "desorption": {"log10_prefactor_per_second_at_400_C": 17.6, "log10_rate_constant_per_second": {"r²SCAN+rVV10": [-30.1, -19.5, -12.7], "rev-vdW-DF2": [-25.1, -15.5, -9.5], "optB88-vdW": [-24.9, -15.4, -9.4], "spread": [5.2, 4.1, 3.3]}}}, "fastest_reaction_by_r²SCAN+rVV10_at_400_C": {"equation": "MoO₂Cl₂ → MoO₂Cl* + Cl*", "doubts": ["Some of these results are doubtful; see the notes after them."], "sort": "scission of its Mo–Cl bond", "bader_charge_of_the_gas's_atoms_at_its_end_e": -2.71, "reaction_energy_eV": {"r²SCAN+rVV10": -5.98, "rev-vdW-DF2": -5.35, "optB88-vdW": -5.3, "spread": "0.68 eV (11%)"}, "vibrations": "calculated", "notes_on_the_results": {"doubts": ["No barrier was found on the path to its product, so its rate is an upper limit.", "Its reaction energy is that of a lower form of the product, to which no way was calculated."]}}, "log10_rate_of_the_fastest_reaction_per_site_per_second": {"r²SCAN+rVV10": [4.2, 4.2, 4.1], "rev-vdW-DF2": [4.2, 4.2, 4.1], "optB88-vdW": [4.2, 4.2, 4.1], "spread": [0.0, 0.0, 0.0]}, "other_reactions": [{"equation": "MoO₂Cl₂ → MoOCl* + O* + Cl*, in which further bonds part too", "doubts": ["Some of these results are doubtful; see the notes after them."], "r²SCAN+rVV10": {"reaction_energy_eV": -6.15}, "notes_on_the_results": {"doubts": ["Another proposed path, which might be lower, came to nothing in DFT.", "One of its bonds parts where no saddle was located, so its saddle is that of another stage.", "Bonds other than its own changed too, and the energies include that."]}}], "notes_on_the_results": {"doubts": ["The bound molecule has a bond far longer than in the gas (Mo–Cl, by 27%), so it's only loosely called whole.", "The single point of the bound molecule has a force of 0.18 eV/Å, where the run that made its structure had 0.02. That run had no spin, and the single point has moments."]}}, "hydroxylated SiC": {"cell": "0.98 nm², 132 atoms before the gas, 1×1 k-points and 540 eV", "whole_molecule": {"held_by": "2 hydrogen bonds between its O and the face's H", "shortest_distances_Å": {"its O to the face's H": 2.08}, "bader_charge_of_the_bound_molecule_e": 0.0, "binding_energy_eV": {"r²SCAN+rVV10": -0.45, "rev-vdW-DF2": -0.33, "optB88-vdW": -0.48, "HSE06-D3(BJ)": -0.51, "spread": "0.18 eV (40%)"}, "vibrations": "calculated", "desorption": {"log10_rate_constant_per_second": {"r²SCAN+rVV10": ["at once", "at once", "at once"], "rev-vdW-DF2": ["at once", "at once", "at once"], "optB88-vdW": [12.8, "at once", "at once"], "HSE06-D3(BJ)": [12.5, "at once", "at once"]}}}, "fastest_reaction_by_r²SCAN+rVV10_at_400_C": {"equation": "O–H* + MoO₂Cl₂ → O–MoO₂Cl* + HCl", "doubts": ["Some of these results are doubtful; see the notes after them."], "sort": "exchange of its Cl with the face's O–H", "lengths_at_its_top_Å": {"O–H, parting": 0.99, "H–Cl, forming": 2.22, "Mo–O, forming": 2.03}, "barrier_eV": {"r²SCAN+rVV10": 0.81, "rev-vdW-DF2": 0.86, "optB88-vdW": 0.86, "HSE06-D3(BJ)": 0.81, "spread": "0.05 eV (6%)"}, "reaction_energy_with_the_by_product_in_the_gas_eV": {"r²SCAN+rVV10": -0.32, "rev-vdW-DF2": -0.15, "optB88-vdW": -0.3, "HSE06-D3(BJ)": -0.44, "ωB97M-V": -0.39, "spread": "0.29 eV (91%)"}, "desorption_barrier_of_the_by_product_eV": {"r²SCAN+rVV10": 0.34, "rev-vdW-DF2": 0.29, "optB88-vdW": 0.36, "HSE06-D3(BJ)": 0.34, "ωB97M-V": 0.35, "spread": "0.07 eV (21%)"}, "vibrations": "calculated", "log10_prefactor_per_second_at_400_C": 11.4, "notes_on_the_results": {"doubts": ["An approximate top stands in for its transition state, so its rate is rough.", "Its saddle is DFT's version of a proposed path's top, and wasn't joined to the reactants and the product, so a higher one may lie on the way."]}}, "log10_rate_of_the_fastest_reaction_per_site_per_second": {"r²SCAN+rVV10": [-4.9, -4.0, -3.4], "rev-vdW-DF2": [-6.4, -5.2, -4.4], "optB88-vdW": [-5.0, -4.1, -3.5], "HSE06-D3(BJ)": [-4.2, -3.5, -3.0], "spread": [2.2, 1.7, 1.4]}, "other_reactions": [{"equation": "O–H* + MoO₂Cl₂ → O–MoOCl₂(OH)*", "doubts": ["Some of these results are doubtful; see the notes after them."], "r²SCAN+rVV10": {"reaction_energy_eV": -0.33}, "notes_on_the_results": {"doubts": ["At 400 °C its product mostly falls back.", "Another proposed path, which might be lower, came to nothing in DFT.", "Its saddle is DFT's version of a proposed path's top, and wasn't joined to the reactants and the product, so a higher one may lie on the way.", "Its reaction energy is that of a lower form of the product, to which no way was calculated."]}}]}}, "co_reactant_on_the_clean_surface": {"Mo(110)": {"cell": "1.12 nm², 64 atoms before the gas, 3×3 k-points and 510 eV", "whole_molecule": {"held_by": "2 bonds between its H and the face's Mo", "shortest_distances_Å": {"its H to the face's Mo": 1.88}, "its_most_stretched_bond": "H–H, by 17%", "bader_charge_of_the_bound_molecule_e": -0.17, "binding_energy_eV": {"r²SCAN+rVV10": -0.5, "rev-vdW-DF2": -0.4, "optB88-vdW": -0.35, "spread": "0.15 eV (30%)"}, "vibrations": "calculated", "desorption": {"log10_prefactor_per_second_at_400_C": 14.4, "log10_rate_constant_per_second": {"r²SCAN+rVV10": [10.2, 11.2, 11.7], "rev-vdW-DF2": [11.1, 11.9, 12.3], "optB88-vdW": [11.6, 12.3, 12.6], "spread": [1.4, 1.1, 0.9]}}}, "fastest_reaction_by_r²SCAN+rVV10_at_400_C": {"equation": "H₂ → H* + H*", "doubts": ["Some of these results are doubtful; see the notes after them."], "sort": "scission of its H–H bond", "lengths_at_its_top_Å": {"H–H, parting": 1.06}, "bader_charge_of_the_gas's_atoms_at_its_end_e": -0.98, "barrier_eV": {"r²SCAN+rVV10": 0.05, "rev-vdW-DF2": 0.07, "optB88-vdW": 0.08, "spread": "0.03 eV"}, "top_eV": {"r²SCAN+rVV10": -0.45, "rev-vdW-DF2": -0.34, "optB88-vdW": -0.27, "spread": "0.18 eV (40%)"}, "reaction_energy_eV": {"r²SCAN+rVV10": -1.62, "rev-vdW-DF2": -1.41, "optB88-vdW": -1.33, "spread": "0.29 eV (18%)"}, "vibrations": "calculated", "log10_prefactor_per_second_at_400_C": 13.0, "notes_on_the_results": {"doubts": ["By r²SCAN+rVV10 at 400 °C its H could return within a second, so its rate holds only if that H is carried off."]}}, "log10_rate_of_the_fastest_reaction_per_site_per_second": {"r²SCAN+rVV10": [6.2, 6.2, 6.1], "rev-vdW-DF2": [6.2, 6.1, 6.0], "optB88-vdW": [6.2, 6.0, 5.9], "spread": [0.0, 0.2, 0.2]}}}, "comparison": {"about": "These are calculated steps on ideal slabs, and no forecast of whether or where a film grows, even where the methods agree. A rule that we built on such steps called 22 of 50 published cases of selective deposition rightly (44%), where always saying “no selectivity” gets 25. What follows comes from the same states as the rates above. The precursor's uptake is how often an empty site gains it for at least a second. Where the bound molecule stays that long, every collision is assumed to count, less any that a calculated saddle before that state turns back. Otherwise it's the collisions times the chance of its likeliest reaction that leaves its central atom there. It has a range where a product can fall back or carry that atom off, or where the whole molecule, if it ignored its neighbours, would fill most sites but leaves within a second, as the further step that uses that state up takes a second or no time. Where r²SCAN+rVV10 has a by-product leave within that second, its calculated exit is the further step, and gives no range.", "log10_of_the_precursor's_uptake_on_Mo(110)_over_that_on_hydroxylated SiC": {"r²SCAN+rVV10": [9.1, 8.2, 7.5], "rev-vdW-DF2": [10.6, 9.4, 8.5], "optB88-vdW": [9.2, 8.3, 7.6], "spread": [1.5, 1.2, 1.0]}, "at_400_C": "By r²SCAN+rVV10, on Mo(110) the precursor binds by 5.1 eV and stays, and is assumed to be taken up at every collision, which is an upper limit, as any barrier on its way in is left out. On Mo(110) its bound state already has a bond far longer than in the gas, and so is partly reacted. On hydroxylated SiC the precursor is taken up by reacting (O–H* + MoO₂Cl₂ → O–MoO₂Cl* + HCl), at very roughly 10^-4 s⁻¹. On hydroxylated SiC the top is approximate, so the rate is rough. On hydroxylated SiC part of that reaction's way has no calculated top, so the rate may be too high. Its calculated uptake is at least tenfold faster on Mo(110) by all 3 methods."}}